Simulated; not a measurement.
{"formula": "C4H10O6Zn", "space_group": "C2/c", "property": "effective masses", "method": {"name": "r²SCAN+rVV10 without spin–orbit coupling or phonons, as the bare bands' conductivity masses, averaged over each edge's carriers at 300 K", "program": "The DFT code and BoltzTraP2 26.3.1"}, "notes": ["A carrier's mass is the harmonic mean over directions.", "The distance to the next band is the least at one k-point, among the states within 0.1 eV of the edge.", "Values are capped at 50 mₑ. A heavier mass is only rough, and the interpolation's noise can make it far too light.", "Coordinates of k are in the reciprocal axes of the conventional cell.", "The remaining notes are on the crystal's structure and ground state.", "In a crystal of molecules, the gap in r²SCAN+rVV10 was typically 35 to 45% narrower than by G₀W₀ in our tests."], "caution": "Some of these results are doubtful; see the notes after them.", "structure": {"cell": {"a": 12.203, "b": 5.527, "c": 10.705, "beta": 91.9}, "sites": [["Zn", "4e", 0, 0.0571, 0.25], ["H", "8f", 0.0903, 0.1692, 0.9375], ["H", "8f", 0.108, 0.3375, 0.8173], ["H", "8f", 0.1067, 0.3342, 0.5264], ["H", "8f", 0.2213, 0.4836, -0.002], ["H", "8f", 0.2238, 0.3203, 0.6301], ["C", "8f", 0.1228, 0.3662, 0.1481], ["C", "8f", 0.1729, 0.4393, 0.5719], ["O", "8f", 0.0805, 0.1807, 0.0935], ["O", "8f", 0.0988, 0.1676, 0.8457], ["O", "8f", 0.1168, 0.3851, 0.2648]], "relaxed_in": "r²SCAN+rVV10", "starting_structure": "a measured one from the Crystallography Open Database"}, "values": {"electron_mass_mₑ": 5.2, "electron_masses_by_direction_mₑ": {"along b": 2.5, "at 9° from [10−1]": 9.0, "along [101]": 13}, "electron_density_of_states_mass_mₑ": 7.7, "effective_density_of_conduction_states_at_300_K_per_cm3": 5.4e+20, "conduction_bottom_at": "Γ", "distance_to_the_next_conduction_band_eV": 0.0, "hole_mass_mₑ": 16, "hole_masses_by_direction_mₑ": {"along b": 8.8, "at 2° from c": 17, "at 2° from the normal to the bc plane": "over 50"}, "hole_density_of_states_mass_mₑ": 23, "effective_density_of_valence_states_at_300_K_per_cm3": 2.7e+21, "valence_top_at": "zone-boundary point k = (0.5, 0.5, 0)", "distance_to_the_next_valence_band_eV": 0.0}, "ground_state": {"method": "r²SCAN+rVV10", "program": "dft", "energy_above_hull_meV_per_atom": 68, "magnetic_order": "none"}, "notes_on_the_results": {"notes": ["Holes, whose edge lies at the zone-boundary point k = (0.5, 0.5, 0): 8.85 mₑ along b, 16.7 at 2° from c and 81 at 2° from the normal to the bc plane, with a harmonic mean of 16.2. Their density-of-states mass, with all bands and valleys, is 22.6 mₑ. At the edge's own wavevector, the next band lies 0.11 eV lower. Among the states within 0.1 eV of the edge, that vertical distance falls to zero.", "HSE06 puts the valence top at Γ, so the holes' masses may differ from these.", "The remaining notes are on the crystal's structure and ground state.", "Its volume ends 11% smaller and its cell's a ends 12% shorter than in the measured structure from which it began. The calculation leaves out thermal and zero-point expansion."], "on_the_method": {"known_error": "We have no test on crystals of molecules or on bands as narrow as its electrons' and holes', whose masses depend strongly on the functional, and whose real carriers often hop as small polarons."}}, "run_times": {"this_property": ["r²SCAN+rVV10 single point with band energies, 6 runs (42 atoms, 30 k-points): from 8 s (bands at 1 k-point) to 50 s (bands at 255 k-points) on 16 vCPUs, summing to 3.0 min.", "BoltzTraP2, band interpolation and Boltzmann transport (42 atoms, 8 bands, 560 irreducible k-points): 6 s on 4 vCPUs (AMD EPYC).", "Together these used 48 vCPU-minutes."]}}